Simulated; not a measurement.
{"formula": "Ni3Cr2O8", "space_group": "C222_1", "property": "band gap", "method": {"name": "HSE06, without phonons or spin–orbit coupling", "program": "dft", "known_error": "In our tests on 44 magnetic insulators of 3d metals, HSE06 missed the measured gap, mostly an edge of absorption, by 0.7 eV on average, and was usually too wide."}, "notes": ["The least direct gap is taken within one spin.", "HSE06's band edges were sought on its k-mesh, at points where the ground state's bands lie at or near their edges, and where its own levels pointed to a narrower gap. So a place that symmetry doesn't fix is usually taken from those bands, and is only rough.", "HSE06 can hold up moments and open a false gap in a compound that is really a metal, as many with one d electron or a mixed valence are.", "Coordinates of k are in the reciprocal axes of the conventional cell.", "The remaining notes are on the crystal's structure and ground state.", "r²SCAN+U can choose the wrong magnetic order, or give one to a crystal that really has none.", "With a U, an order of the d orbitals can distort a crystal far more than it really does."], "caution": "The crystal's structure or ground state is in some doubt; see the notes after the results.", "structure": {"cell": {"a": 5.897, "b": 11.343, "c": 8.143}, "sites": [["Ni", "4a", 0.242, 0, 0], ["Ni", "4b", 0, 0.1321, 0.25], ["Ni", "4b", 0, 0.6268, 0.25], ["Cr", "8c", 0.248, 0.374, 0.1195], ["O", "8c", 0.0152, 0.3824, 0.001], ["O", "8c", 0.0169, 0.1192, 0.4991], ["O", "8c", 0.2428, 0.2509, 0.7336], ["O", "8c", 0.2478, 0.0002, 0.7516]], "relaxed_in": "r²SCAN+U (U = 2.4 eV on Ni and 1 eV on Cr)", "starting_structure": "a guess, made by putting other elements into another crystal's structure, and relaxing or resizing it with learned potentials"}, "values": {"band_gap_eV": 1.69, "gap_type": "indirect", "valence_top_at": "near k = (0.3, 1, 0)", "conduction_bottom_at": "Γ", "least_direct_gap_eV": 1.89, "least_direct_gap_at": "near k = (0.28, 1, 0)", "sizes_of_the_largest_moments_within_atomic_spheres_μB": {"Ni": 1.69, "Cr": 0.79}}, "ground_state": {"method": "r²SCAN+U", "program": "dft", "energy_above_hull_meV_per_atom": 67, "band_gap_eV": 0.19, "magnetic_order": "ferrimagnetic", "kind_of_order_is_decided_in_this_method": false}, "notes_on_the_results": {"notes": ["Both edges belong to the spin of the negative moments.", "The remaining notes are on the crystal's structure and ground state.", "The crystal's relaxation began in space group Cmce with 26 atoms in the primitive cell, and didn't keep that symmetry.", "The magnetic order is undecided, since the lowest states are too close to rank with confidence."]}, "run_times": {"this_property": ["HSE06 single point with band energies, 2 runs (26 atoms, 32 k-points, spin-polarised): 3.2 min (bands at 5 k-points) and 5.8 min (bands at 3 k-points) on 16 vCPUs (Intel Xeon)."]}}